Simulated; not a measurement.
{"material": "TiN(001) on Si₃N₄(10−10) (α-silicon nitride structure)", "family": "metal films on covalent crystals", "design": {"metal": "TiN(001)", "substrate": "alpha-Si3N4(10-10)"}, "interface": "TiN(001) on Si₃N₄(10−10) (α-silicon nitride structure)", "metal_structure": "rock salt", "model": "A clean film on a clean face, at 0 K. It is strained to a common cell with at least six of its atoms to a layer, and never to a smaller one or a multiple of that, even where the two lattices match, so it usually meets the face at many different sites. The work of adhesion is the work to part them, or twice the metal's surface energy if that is less. The contact angle follows from it by the Young–Dupré equation.", "method": "r²SCAN+rVV10 with PAW, in the DFT code. The learned potential PET-MAD searched for the face's reconstruction and the film's placing, and DFT relaxed the lowest that it found, with the ceramic's lower half held and the film's outer layers rigid. There is no dipole correction. The search had left different reconstructions on the slab's top and its underside, and the film was laid on each. The first is the top's, and the second is the underside's, copied to the top. The work is counted from the more stable interface, which is the first, to the lower of the two bare slabs and of the two free films. The structures, the distances and the work before the sides relax are that interface's. The ceramic's surface energy is that of a slab with the lower of those two reconstructions on both sides, by r²SCAN+rVV10, with its own PAW datasets and a smooth cutoff centred on 510 eV. The metal's surface energy is for the film's own strain, by r²SCAN+rVV10, with its own PAW datasets and a smooth cutoff centred on 510 eV. The crystal was strained in the plane as the film is, and its planes' spacing was relaxed. A slab of eight such planes, with one cell in the plane and so no room to reconstruct, was relaxed, and counted from that crystal. With no strain that method gives 1.77 J/m², against 1.78 at 450 eV in the DFT code. Each material's crystal and the ceramic's surface energy were calculated once beforehand, and aren't among this design's timed runs. The crystals are from the DFT code.", "check_against_measurements": {"summary": "This method failed its check. The work of adhesion was compared with published wetting, mostly read at second hand. Nearly all is of liquid drops, whose works were divided by 0.78, the median ratio of the liquids' measured tensions to the calculated surface energies. On 27 pairs, changes were 0.65 J/m² off, where 0.45 was allowed and predicting none gives 0.61, and the values were 0.7 J/m² too high on average, perhaps because the measured faces were oxidised. Changes of metal on one crystal were 0.44 off, against 0.70, and changes of crystal 0.92, against 0.36. The angle was not scored, and the height and the barrier are unchecked. Only six of the listed crystals were compared, and no film of Sb, Bi or a compound.", "properties": {}}, "warnings": ["The film is perfectly ordered, and none of its elements is let gather at a face. Its contact angle is only formal."], "caution": "Some of these results are doubtful; see the notes after them.", "work_of_adhesion_J_per_m2": 2.02, "work_to_part_J_per_m2": 2.02, "work_to_part_before_sides_relax_J_per_m2": 4.01, "work_to_part_by_PET_MAD_J_per_m2": null, "given_back_as_sides_relax_J_per_m2": null, "contact_angle_degrees": 89, "metal_surface_energy_J_per_m2": 1.98, "ceramic_surface_energy_mean_of_both_faces_J_per_m2": 2.9, "first_layer_above_highest_ceramic_atom_angstrom": 1.78, "first_layer_to_nearest_ceramic_atom": {"N–Si": {"least_angstrom": 1.73, "mean_angstrom": 2.65, "film_atoms": 9, "film_atoms_near_the_least": 3, "near_means_within_angstrom": 0.35}, "N–N": {"least_angstrom": 2.42, "mean_angstrom": 2.8, "film_atoms": 9, "film_atoms_near_the_least": 4, "near_means_within_angstrom": 0.35}, "Ti–Si": {"least_angstrom": 2.45, "mean_angstrom": 2.85, "film_atoms": 9, "film_atoms_near_the_least": 3, "near_means_within_angstrom": 0.35}, "Ti–N": {"least_angstrom": 1.97, "mean_angstrom": 2.57, "film_atoms": 9, "film_atoms_near_the_least": 3, "near_means_within_angstrom": 0.35}}, "in_the_top_angstrom_of_a_cell_of_the_bare_face": "5 N and 3 Si, for the reconstruction under the film", "area_angstrom2": 86.9, "film_principal_strains": [0.0697, 0.0116], "angle_as_laid_between_film_shortest_in_plane_bond_and_face_shortest_repeat_degrees": 11.1, "k_mesh": [3, 3, 1], "electron_barrier_with_HSE06_edges_eV": 3.29, "ceramic_HSE06_gap_on_its_mesh_eV": 6.14, "barrier_range_over_the_middle_atoms_eV": 0.52, "barrier_definition": "The bulk's HSE06 conduction edge, lined up on the electrostatic potential at the slab's middle atoms, less the slab's r²SCAN+rVV10 Fermi level. The range is the span of those atoms' line-ups. That span is between single sites of a thin, relaxed slab, and isn't the mean's error. In 173 test designs the innermost atoms alone moved the mean by at most about 0.25 eV.", "crystals": ["Si₃N₄ is indexed in P31c, with a = 7.742 Å, c = 5.614 Å, as DFT relaxed it. It started from the Materials Project's entry mp-2245, which PET-MAD relaxed first."], "structure_relaxed_by_PET_MAD": {"cell_angstrom": [[-7.742, 5.614, 0.0], [-7.742, -5.614, 0.0], [0.0, 0.0, 31.254]], "elements": ["Si", "Si", "Si", "Si", "N", "N", "N", "N", "N", "N", "N", "N", "N", "N", "Si", "Si", "Si", "Si", "Si", "Si", "Si", "Si", "N", "N", "N", "N", "N", "N", "N", "N", "N", "N", "N", "N", "Si", "Si", "Si", "Si", "Si", "Si", "Si", "Si", "N", "N", "N", "N", "N", "N", "N", "N", "N", "N", "Si", "Si", "Si", "Si", "Si", "Si", "Si", "Si", "N", "N", "N", "N", "N", "N", "N", "N", "N", "N", "Si", "Si", "Si", "Si", "Si", "Si", "Si", "Si", "N", "N", "N", "N", "N", "N", "N", "N", "N", "N", "N", "N", "Si", "Si", "Si", "Si", "Si", "Si", "Si", "Si", "N", "N", "N", "N", "N", "N", "N", "N", "N", "N", "Si", "Si", "Si", "Si", "Ti", "Ti", "Ti", "Ti", "Ti", "Ti", "Ti", "Ti", "Ti", "N", "N", "N", "N", "N", "N", "N", "N", "N", "Ti", "Ti", "Ti", "Ti", "Ti", "Ti", "Ti", "Ti", "Ti", "N", "N", "N", "N", "N", "N", "N", "N", "N", "Ti", "Ti", "Ti", "Ti", "Ti", "Ti", "Ti", "Ti", "Ti", "N", "N", "N", "N", "N", "N", "N", "N", "N", "Ti", "Ti", "Ti", "Ti", "Ti", "Ti", "Ti", "Ti", "Ti", "N", "N", "N", "N", "N", "N", "N", "N", "N"], "positions_angstrom": [[-10.139, -2.974, 6.534], [-10.139, 2.64, 6.534], [-12.058, -1.124, 6.71], [-4.316, -1.124, 6.71], [-6.486, 2.674, 5.5], [-6.486, -2.94, 5.5], [-13.108, 0.078, 5.989], [-5.366, 0.078, 5.989], [-11.666, -2.646, 5.928], [-3.924, -2.646, 5.928], [-9.051, -4.205, 6.053], [-9.051, 1.409, 6.053], [-9.053, -1.675, 6.152], [-9.053, 3.94, 6.152], [-7.848, -2.92, 6.346], [-7.848, 2.694, 6.346], [-9.157, -0.114, 6.854], [-1.415, -0.114, 6.854], [-13.955, 0.022, 7.577], [-6.213, 0.022, 7.577], [-12.969, 1.82, 6.013], [-5.227, 1.82, 6.013], [-10.782, -0.17, 7.486], [-3.04, -0.17, 7.486], [-13.096, -1.355, 8.086], [-5.354, -1.355, 8.086], [-7.843, -0.031, 8.052], [-0.1, -0.031, 8.052], [-7.652, -2.879, 8.14], [-7.652, 2.735, 8.14], [-5.274, 1.491, 8.033], [-13.016, 1.491, 8.033], [-10.386, -3.182, 8.268], [-10.386, 2.432, 8.268], [-3.626, 1.061, 8.594], [-11.368, 1.061, 8.594], [-6.079, 2.876, 8.725], [-6.079, -2.738, 8.725], [-8.972, -2.937, 9.21], [-8.972, 2.677, 9.21], [-8.079, -0.091, 9.775], [-0.337, -0.091, 9.775], [-8.936, -4.313, 10.279], [-8.936, 1.302, 10.279], [-8.95, -1.525, 10.213], [-8.95, 4.09, 10.213], [-3.872, 0.802, 10.279], [-11.614, 0.802, 10.279], [-6.017, 2.644, 10.432], [-6.017, -2.97, 10.432], [-14.308, -0.189, 10.652], [-6.566, -0.189, 10.652], [-5.442, 1.1, 10.974], [-13.184, 1.1, 10.974], [-2.522, 1.1, 11.358], [-10.264, 1.1, 11.358], [-6.393, 3.907, 11.523], [-6.393, -1.707, 11.523], [-9.331, -1.727, 11.888], [-9.341, 3.885, 11.881], [-10.469, -3.003, 12.216], [-10.489, 2.62, 12.206], [-9.953, -0.201, 12.436], [-2.201, -0.2, 12.47], [-7.739, -1.986, 12.575], [-7.768, 3.581, 12.544], [-5.096, 1.292, 12.701], [-12.835, 1.318, 12.662], [-12.869, -1.523, 12.694], [-5.152, -1.504, 12.751], [-4.183, 2.728, 13.161], [-4.195, -2.889, 13.163], [-12.959, -0.083, 13.625], [-5.128, -0.087, 13.714], [-10.021, -0.079, 14.134], [-2.213, -0.074, 14.19], [-7.592, 3.914, 14.217], [-7.544, -1.758, 14.261], [-14.498, -0.178, 14.407], [-6.658, -0.231, 14.759], [-9.181, -1.466, 14.72], [-9.197, 4.112, 14.838], [-11.628, -0.098, 14.7], [-3.805, -0.09, 14.791], [-3.886, 2.756, 14.909], [-11.656, 2.728, 14.895], [-9.162, -4.264, 14.76], [-9.252, 1.341, 14.716], [-6.82, 2.625, 15.08], [-6.742, -2.99, 15.198], [-7.685, 1.174, 15.268], [-7.546, -4.541, 15.279], [-9.943, -2.836, 15.436], [-10.032, 2.72, 15.524], [-5.314, 2.714, 15.934], [-5.201, -2.946, 16.049], [-11.912, -0.219, 16.359], [-3.979, 0.031, 16.495], [-5.279, 1.171, 16.685], [-12.888, 1.13, 16.878], [-13.115, -1.42, 16.823], [-5.116, -1.379, 16.966], [-7.722, -5.124, 16.921], [-7.857, 0.476, 16.962], [-9.422, -2.797, 17.077], [-9.926, 2.387, 17.201], [-10.597, -0.424, 17.358], [-2.756, 0.405, 17.487], [-1.332, 1.253, 17.663], [-9.457, 0.81, 17.607], [-6.334, -0.184, 16.683], [-13.999, -0.085, 17.549], [-11.726, 0.117, 19.498], [-14.307, 2.031, 19.618], [-16.111, -0.793, 19.656], [-17.854, -2.98, 19.494], [-17.438, 3.869, 18.73], [-18.765, 1.028, 19.529], [-20.365, -1.33, 19.579], [-13.456, -2.641, 19.575], [-22.811, 0.55, 19.602], [-19.149, 3.375, 19.432], [-13.952, -0.25, 19.269], [-15.584, -2.805, 19.499], [-9.483, 0.406, 19.357], [-16.498, 1.397, 19.366], [-18.217, -1.029, 19.605], [-12.214, 2.216, 19.521], [-20.792, 0.86, 19.502], [-14.73, 4.026, 19.474], [-9.594, 0.233, 21.541], [-12.172, 2.134, 21.587], [-13.875, -0.318, 21.561], [-15.627, -2.88, 21.569], [-14.867, 4.031, 21.555], [-16.538, 1.615, 21.546], [-18.217, -0.994, 21.626], [-18.997, 3.406, 21.54], [-20.777, 0.905, 21.595], [-11.739, -0.03, 21.509], [-14.361, 1.857, 21.551], [-16.046, -0.665, 21.572], [-17.773, -3.163, 21.546], [-16.941, 3.72, 21.502], [-18.634, 1.201, 21.552], [-20.371, -1.289, 21.585], [-13.462, -2.522, 21.538], [-22.936, 0.577, 21.564], [-11.757, -0.033, 23.641], [-14.338, 1.838, 23.641], [-16.058, -0.657, 23.641], [-17.779, -3.152, 23.641], [-16.919, 3.71, 23.641], [-18.639, 1.215, 23.641], [-20.36, -1.28, 23.641], [-13.478, -2.528, 23.641], [-22.94, 0.591, 23.641], [-19.069, 3.398, 23.641], [-13.908, -0.345, 23.641], [-15.628, -2.84, 23.641], [-9.607, 0.279, 23.641], [-16.488, 1.527, 23.641], [-18.209, -0.969, 23.641], [-12.187, 2.15, 23.641], [-20.79, 0.903, 23.641], [-14.768, 4.022, 23.641], [-9.607, 0.279, 25.754], [-12.187, 2.15, 25.754], [-13.908, -0.345, 25.754], [-15.628, -2.84, 25.754], [-14.768, 4.022, 25.754], [-16.488, 1.527, 25.754], [-18.209, -0.969, 25.754], [-19.069, 3.398, 25.754], [-20.79, 0.903, 25.754], [-11.757, -0.033, 25.754], [-14.338, 1.838, 25.754], [-16.058, -0.657, 25.754], [-17.779, -3.152, 25.754], [-16.919, 3.71, 25.754], [-18.639, 1.215, 25.754], [-20.36, -1.28, 25.754], [-13.478, -2.528, 25.754], [-22.94, 0.591, 25.754]]}, "structure_relaxed_by_DFT": {"cell_angstrom": [[-7.742, 5.614, 0.0], [-7.742, -5.614, 0.0], [0.0, 0.0, 31.254]], "elements": ["Si", "Si", "Si", "Si", "N", "N", "N", "N", "N", "N", "N", "N", "N", "N", "Si", "Si", "Si", "Si", "Si", "Si", "Si", "Si", "N", "N", "N", "N", "N", "N", "N", "N", "N", "N", "N", "N", "Si", "Si", "Si", "Si", "Si", "Si", "Si", "Si", "N", "N", "N", "N", "N", "N", "N", "N", "N", "N", "Si", "Si", "Si", "Si", "Si", "Si", "Si", "Si", "N", "N", "N", "N", "N", "N", "N", "N", "N", "N", "Si", "Si", "Si", "Si", "Si", "Si", "Si", "Si", "N", "N", "N", "N", "N", "N", "N", "N", "N", "N", "N", "N", "Si", "Si", "Si", "Si", "Si", "Si", "Si", "Si", "N", "N", "N", "N", "N", "N", "N", "N", "N", "N", "Si", "Si", "Si", "Si", "Ti", "Ti", "Ti", "Ti", "Ti", "Ti", "Ti", "Ti", "Ti", "N", "N", "N", "N", "N", "N", "N", "N", "N", "Ti", "Ti", "Ti", "Ti", "Ti", "Ti", "Ti", "Ti", "Ti", "N", "N", "N", "N", "N", "N", "N", "N", "N", "Ti", "Ti", "Ti", "Ti", "Ti", "Ti", "Ti", "Ti", "Ti", "N", "N", "N", "N", "N", "N", "N", "N", "N", "Ti", "Ti", "Ti", "Ti", "Ti", "Ti", "Ti", "Ti", "Ti", "N", "N", "N", "N", "N", "N", "N", "N", "N"], "positions_angstrom": [[-10.139, -2.974, 6.534], [-10.139, 2.64, 6.534], [-12.058, -1.124, 6.71], [-4.316, -1.124, 6.71], [-6.486, 2.674, 5.5], [-6.486, -2.94, 5.5], [-13.108, 0.078, 5.989], [-5.366, 0.078, 5.989], [-11.666, -2.646, 5.928], [-3.924, -2.646, 5.928], [-9.051, -4.205, 6.053], [-9.051, 1.409, 6.053], [-9.053, -1.675, 6.152], [-9.053, 3.94, 6.152], [-7.848, -2.92, 6.346], [-7.848, 2.694, 6.346], [-9.157, -0.114, 6.854], [-1.415, -0.114, 6.854], [-13.955, 0.022, 7.577], [-6.213, 0.022, 7.577], [-12.969, 1.82, 6.013], [-5.227, 1.82, 6.013], [-10.782, -0.17, 7.486], [-3.04, -0.17, 7.486], [-13.096, -1.355, 8.086], [-5.354, -1.355, 8.086], [-7.843, -0.031, 8.052], [-0.1, -0.031, 8.052], [-7.652, -2.879, 8.14], [-7.652, 2.735, 8.14], [-5.274, 1.491, 8.033], [-13.016, 1.491, 8.033], [-10.386, -3.182, 8.268], [-10.386, 2.432, 8.268], [-3.626, 1.061, 8.594], [-11.368, 1.061, 8.594], [-6.079, 2.876, 8.725], [-6.079, -2.738, 8.725], [-8.972, -2.937, 9.21], [-8.972, 2.677, 9.21], [-8.079, -0.091, 9.775], [-0.337, -0.091, 9.775], [-8.936, -4.313, 10.279], [-8.936, 1.302, 10.279], [-8.95, -1.525, 10.213], [-8.95, 4.09, 10.213], [-3.872, 0.802, 10.279], [-11.614, 0.802, 10.279], [-6.017, 2.644, 10.432], [-6.017, -2.97, 10.432], [-14.308, -0.189, 10.652], [-6.566, -0.189, 10.652], [-5.442, 1.1, 10.974], [-13.184, 1.1, 10.974], [-2.522, 1.1, 11.358], [-10.264, 1.1, 11.358], [-6.393, 3.907, 11.523], [-6.393, -1.707, 11.523], [-9.322, -1.732, 11.903], [-9.339, 3.885, 11.896], [-10.47, -2.999, 12.199], [-10.48, 2.614, 12.208], [-9.946, -0.195, 12.432], [-2.203, -0.199, 12.463], [-7.74, -2.04, 12.543], [-7.765, 3.591, 12.54], [-5.07, 1.308, 12.662], [-12.83, 1.32, 12.652], [-12.862, -1.511, 12.678], [-5.123, -1.501, 12.697], [-4.184, 2.733, 13.152], [-4.197, -2.878, 13.168], [-12.956, -0.078, 13.627], [-5.182, -0.078, 13.672], [-9.998, -0.056, 14.144], [-2.238, -0.071, 14.195], [-7.594, 3.901, 14.229], [-7.535, -1.712, 14.229], [-14.501, -0.174, 14.397], [-6.735, -0.178, 14.447], [-9.186, -1.471, 14.679], [-9.209, 4.111, 14.824], [-11.621, -0.072, 14.692], [-3.847, -0.071, 14.752], [-3.898, 2.769, 14.896], [-11.663, 2.755, 14.904], [-9.176, -4.259, 14.745], [-9.211, 1.332, 14.759], [-6.813, 2.621, 15.078], [-6.751, -2.961, 15.175], [-7.585, 1.085, 15.268], [-7.549, -4.515, 15.25], [-9.95, -2.82, 15.416], [-10.021, 2.706, 15.522], [-5.325, 2.74, 15.941], [-5.235, -2.87, 16.063], [-11.91, -0.182, 16.358], [-4.052, 0.048, 16.447], [-5.3, 1.216, 16.711], [-12.912, 1.17, 16.858], [-13.122, -1.384, 16.824], [-5.144, -1.313, 17.007], [-7.742, -5.108, 16.894], [-7.847, 0.465, 16.922], [-9.439, -2.783, 17.059], [-9.951, 2.374, 17.214], [-10.603, -0.435, 17.351], [-2.79, 0.404, 17.439], [-1.366, 1.255, 17.622], [-9.444, 0.78, 17.56], [-6.28, 0.0, 17.467], [-14.016, -0.047, 17.522], [-11.7, 0.002, 19.448], [-14.295, 2.066, 19.547], [-16.128, -0.834, 19.576], [-17.944, -2.994, 19.374], [-17.354, 3.821, 18.759], [-18.811, 1.095, 19.451], [-20.309, -1.336, 19.512], [-13.429, -2.544, 19.494], [-22.871, 0.631, 19.555], [-19.13, 3.376, 19.41], [-13.982, -0.252, 19.236], [-15.581, -2.784, 19.451], [-9.494, 0.423, 19.329], [-16.513, 1.446, 19.324], [-18.214, -1.04, 19.54], [-12.219, 2.21, 19.468], [-20.782, 0.92, 19.442], [-14.766, 4.004, 19.406], [-9.612, 0.256, 21.502], [-12.179, 2.161, 21.537], [-13.895, -0.347, 21.479], [-15.661, -2.854, 21.522], [-14.899, 4.046, 21.468], [-16.532, 1.618, 21.481], [-18.198, -0.972, 21.562], [-18.997, 3.398, 21.511], [-20.811, 0.923, 21.497], [-11.767, -0.021, 21.451], [-14.357, 1.863, 21.471], [-16.058, -0.653, 21.49], [-17.802, -3.15, 21.463], [-16.951, 3.732, 21.412], [-18.653, 1.213, 21.475], [-20.377, -1.272, 21.494], [-13.469, -2.52, 21.462], [-22.946, 0.59, 21.521], [-11.771, -0.026, 23.566], [-14.352, 1.846, 23.566], [-16.072, -0.65, 23.566], [-17.793, -3.145, 23.566], [-16.933, 3.717, 23.566], [-18.653, 1.222, 23.566], [-20.374, -1.273, 23.566], [-13.492, -2.521, 23.566], [-22.954, 0.598, 23.566], [-19.083, 3.405, 23.566], [-13.922, -0.338, 23.566], [-15.642, -2.833, 23.566], [-9.621, 0.286, 23.566], [-16.502, 1.534, 23.566], [-18.223, -0.962, 23.566], [-12.201, 2.158, 23.566], [-20.804, 0.91, 23.566], [-14.782, 4.029, 23.566], [-9.621, 0.286, 25.679], [-12.201, 2.158, 25.679], [-13.922, -0.338, 25.679], [-15.642, -2.833, 25.679], [-14.782, 4.029, 25.679], [-16.502, 1.534, 25.679], [-18.223, -0.962, 25.679], [-19.083, 3.405, 25.679], [-20.804, 0.91, 25.679], [-11.771, -0.026, 25.679], [-14.352, 1.846, 25.679], [-16.072, -0.65, 25.679], [-17.793, -3.145, 25.679], [-16.933, 3.717, 25.679], [-18.653, 1.222, 25.679], [-20.374, -1.273, 25.679], [-13.492, -2.521, 25.679], [-22.954, 0.598, 25.679]]}, "notes_on_the_results": {"warnings": ["The film lies on a reconstruction that, when bare, is 0.28 J/m² above the other. The work to part assumes that the face has time to rebuild as it's bared, and would be 2.30 J/m² if it hadn't. A film that is laid cold may stay on the lower reconstruction, where it takes 1.45 J/m² to part.", "The face's reconstructions come from short searches, so the film or the bare face may prefer yet another.", "To fit the cell, the film's area is enlarged by over 5%. The metal's surface energy is that strained film's. The comparison with measurements used unstrained ones, so it doesn't test this one.", "The work to part, the contact angle and any cap on the work of adhesion are the strained film's too. A thick film or a drop would shed the strain, and its values would need a less strained cell."], "why_null": "work_to_part_by_PET_MAD_J_per_m2 and given_back_as_sides_relax_J_per_m2 weren't calculated for the slabs that give the work to part."}, "run_times": ["search of a film's placings with PET-MAD (184 atoms): 238 s on 16 vCPUs (AMD EPYC).", "r²SCAN+rVV10 relaxation of a slab, 5 runs (72 to 184 atoms): 53 to 1,957 s each on 16 vCPUs (AMD EPYC, Intel Xeon).", "r²SCAN+rVV10 single point of a bare slab, 2 runs (112 atoms): 26 to 34 s each on 16 vCPUs (AMD EPYC).", "r²SCAN+rVV10 single point of a bare film in the DFT code, 2 runs (72 atoms): 80 to 96 s each on 16 vCPUs (Intel Xeon).", "r²SCAN+rVV10 single point of a joined cell, 2 runs (184 atoms): 74 to 77 s each on 16 vCPUs (AMD EPYC).", "r²SCAN+rVV10 single point of a crystal (28 atoms): 23 s on 16 vCPUs (Intel Xeon).", "HSE06 single point of a crystal (28 atoms): 81 s on 16 vCPUs (Intel Xeon).", "search of a film's placings with PET-MAD (184 atoms): 115 s on 16 vCPUs (Intel Xeon).", "r²SCAN+rVV10 relaxation of a joined cell (184 atoms): 1,361 s on 16 vCPUs (AMD EPYC).", "r²SCAN+rVV10 relaxation of a bare slab, 2 runs (112 atoms): 78 to 588 s each on 16 vCPUs (AMD EPYC, Intel Xeon).", "r²SCAN+rVV10 relaxation of a bare film in the DFT code, 2 runs (72 atoms): 181 to 398 s each on 16 vCPUs (AMD EPYC, Intel Xeon).", "r²SCAN+rVV10 relaxation of a metal's crystal and slab, 2 runs (16 atoms): 49 to 81 s each on 16 vCPUs (Intel Xeon)."]}